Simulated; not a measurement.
{"formula": "Y2Ni2Al3", "space_group": "C2/m", "property": "orbital make-up of the electronic states", "method": {"name": "r²SCAN, with Löwdin's projections of the states", "program": "our DFT code", "known_error": "In our tests on 61 crystals, our DFT code and VASP agreed within 0.05 eV on a centre and 1 point on a share nine times in ten, but another choice of orbitals often changes a share by 10 to 60% of itself, and typically moves a centre by 0.1 eV, or by 0.3 for an early metal's d and 0.7 for a metal's p."}, "notes": ["Our DFT code projects the states on free atoms' orbitals, made orthogonal by Löwdin's method, and our own script averages over energy, so counts and shares are approximate.", "A shell's centre is the mean energy of the middle 80% of its filled states, over all its element's atoms, and its marks are the means around their 10% and 90% points. Its count includes its share of the bonds, so a formally empty shell has one too.", "Energies are from the Fermi level, and states are counted down to −12 eV, or −17 for Y 4d and Al 3p. A shell may have gaps between its marks, so its centre is a mean and needn't be a level. Weight in a distant band can pull a mark far out, and the centre too.", "Densities of states are of both spins, and are converged to about 5%, except beside narrow peaks and in dips. Those at the Fermi level are averaged over about 0.1 eV, so beside a steep edge they take in its tail.", "The rest of the states lies in shells that aren't named, such as most elements' outer s, or in no orbital, as between the atoms. Most metals' empty p shells aren't projected on, so their neighbours' counts and shares take in part of that weight.", "The d shell of Y is wide enough to take in part of the neighbours' states, so its weight in the filled states and at the Fermi level can be too high."], "caution": "The crystal's structure or ground state is in some doubt; see the notes after the results.", "structure": {"cell": {"a": 10.239, "b": 4.027, "c": 6.876, "beta": 117.53}, "sites": [["Y", "4i", 0.3605, 0, 0.2228], ["Ni", "4i", 0.3672, 0, 0.7933], ["Al", "2a", 0, 0, 0], ["Al", "4i", 0.1461, 0, 0.4388]], "relaxed_in": "r²SCAN", "starting_structure": "a calculated one from the Alexandria database"}, "values": {"filled_shells": {"Y 4d": {"electrons_per_atom": 2.1, "centre_eV": -2.08, "lower_mark_eV": -5.4, "upper_mark_eV": -0.2}, "Ni 3d": {"electrons_per_atom": 8.9, "centre_eV": -2.14, "lower_mark_eV": -3.1, "upper_mark_eV": -1.2}, "Al 3p": {"electrons_per_atom": 2.4, "centre_eV": -2.98, "lower_mark_eV": -6.4, "upper_mark_eV": -0.6}}, "states_at_the_fermi_level_per_eV_per_atom": 0.63, "mean_states_per_eV_per_atom_in_ranges_from_the_fermi_level": {"−1.5 to 0 eV": 0.67, "−0.3 to 0 eV": 0.61, "0 to 0.3 eV": 0.59, "0 to 1.5 eV": 0.55}, "shares_at_the_fermi_level_percent": {"Y 4d": 43, "Al 3p": 26, "Ni 3d": 20, "the rest": 12}, "states_at_the_fermi_level_per_eV_per_atom_of_its_element": {"Y 4d": 0.93, "Ni 3d": 0.43, "Al 3p": 0.38}}, "ground_state": {"method": "r²SCAN", "program": "our DFT code", "energy_above_hull_meV_per_atom": 34, "magnetic_order": "ferromagnetic", "kind_of_order_is_decided_in_this_method": false}, "notes_on_the_results": {"notes": ["Within 1.5 eV of the Fermi level the density of states, per eV and atom and averaged over about 0.1 eV, is highest (1.01) at the lower end of that range. Within 1.5 eV of the Fermi level it is lowest (0.50) at +0.75 eV.", "The remaining notes are on the crystal's structure and ground state.", "The magnetic order is undecided, since the lowest states are too close to rank with confidence. DFT often gives a metal weak moments that the real one lacks, so this one's may not be real."]}, "run_times": {"this_property": ["Our DFT code, r²SCAN single point with density of states (7 atoms, 10×10×10 k-mesh, 19×19×19 k-mesh for the density of states, spin-polarised): 2.1 min on 16 vCPUs (AMD EPYC)."]}}